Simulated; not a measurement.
{"formula": "Cu2InF6", "space_group": "C2/m", "property": "magnetic ground state among collinear orders", "method": {"name": "r²SCAN", "program": "dft", "known_error": "On oxides and halides that come out as metals without a U in our tests, it told rightly whether a magnet has a net moment or is an antiferromagnet in 25 of 44, and gave moments to 32 of 38 that have no magnetic order. Its competing phases and elements may have used any of our builds. Put on one zero, their energies agreed within 0.13 meV per atom in nine of ten, but about one magnetic run in fifty ended in another state."}, "notes": ["The moments are spins alone, and a site's is that within a sphere whose radius is about 0.4 of its atom's shortest bond.", "A label such as F2 counts that element's sites, in the structure's order.", "Without a U, r²SCAN can turn an insulating oxide or halide with moments into a metal.", "r²SCAN can give a metal moments that are too large, or that the real one lacks, and can choose the wrong order."], "caution": "Some of these results are doubtful; see the notes after them.", "structure": {"cell": {"a": 10.761, "b": 3.87, "c": 6.838, "beta": 125.99}, "sites": [["Cu", "4i", 0.1863, 0, 0.6415], ["In", "2a", 0, 0, 0], ["F", "4i", -0.0007, 0, 0.3038], ["F", "4i", 0.2519, 0, 0.3249], ["F", "4i", 0.3784, 0, 0.9701]], "relaxed_in": "r²SCAN", "starting_structure": "a calculated one from the Alexandria database"}, "values": {"magnetic_order": "ferromagnetic", "kind_of_order_is_decided_in_this_method": false, "net_moment_μB_per_formula_unit": 1.0, "magnetisation_T": 0.1, "site_moments_μB": {"Cu": 0.43, "F2": 0.03}, "spin_polarisation_at_fermi_level_percent": -100, "whole_band_gap_of_the_insulating_spin_eV": 1.44, "list_of_orders": [{"order": "spins opposed in none of the Cu–Cu pairs at 3.27 Å, all at 3.53 Å, none at 3.87 Å and all at 4.67 Å", "energy_meV_per_magnetic_atom": -0.1}, {"order": "spins opposed in none of the Cu–Cu pairs at 3.27 Å, all at 3.53 Å, none at 3.87 Å and none at 4.67 Å", "energy_meV_per_magnetic_atom": -0.1}, {"order": "parallel spins", "energy_meV_per_magnetic_atom": 0}, {"order": "spins opposed in none of the Cu–Cu pairs at 3.27 Å, none at 3.53 Å, none at 3.87 Å and all at 4.67 Å", "energy_meV_per_magnetic_atom": 0.1}, {"order": "spins opposed in none of the Cu–Cu pairs at 3.27 Å, half at 3.53 Å, all at 3.87 Å and half at 4.67 Å", "energy_meV_per_magnetic_atom": 52}]}, "ground_state": {"method": "r²SCAN", "program": "dft", "energy_above_hull_meV_per_atom": 112}, "notes_on_the_results": {"notes": ["By their coarse meshes of k-points, the list's energies can be several meV off.", "The polarisation is averaged over about 0.1 eV, and is negative since it favours the minority spin.", "In a separate calculation of its elastic constants at 0 K, a strain lowered the structure's energy, so it came out mechanically unstable. These values are for it undistorted.", "The magnetic order is undecided, since the lowest states are too close to rank with confidence. One of them has opposed spins and no net moment, and the values are for another. The pairs that F bridges at over 140° are Cu–F–Cu at 3.87 Å (148°).", "This is the lowest state found from 14 collinear starts. The list's distances and energies, per Cu, are from rougher runs with fewer k-points, on the structure relaxed from parallel spins. With the full k-points, and relaxed only where that promised a gain, the best other state lies 0.1 meV per Cu higher. The list leaves out further states, from +0.3 up.", "It is a half-metal, with its gap in the majority spin."]}}